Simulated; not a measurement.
{"formula": "La2MgCoTe", "space_group": "P4/mmm", "property": "magnetic ground state among collinear orders", "method": {"name": "r²SCAN+rVV10", "program": "dft", "known_error": "On metals of V to Ni other than oxides and halides in our tests, it told rightly whether a magnet has a net moment or is an antiferromagnet in 82 of 96, made strong magnets' net moments 14% too large on average, and gave moments to 13 of 22 that have no magnetic order. Its competing phases and elements may have used any of our builds. Put on one zero, their energies agreed within 0.13 meV per atom in nine of ten, but about one magnetic run in fifty ended in another state."}, "notes": ["The values leave out spin–orbit coupling.", "r²SCAN puts the magnetic metals Cr, Fe and Co too low in energy beside many of their compounds, so this crystal's energy above the hull may be too high."], "structure": {"cell": {"a": 5.143, "c": 4.96}, "sites": [["La", "2e", 0, 0.5, 0.5], ["Mg", "1a", 0, 0, 0], ["Co", "1b", 0, 0, 0.5], ["Te", "1c", 0.5, 0.5, 0]], "relaxed_in": "r²SCAN+rVV10", "starting_structure": "a calculated one from the Alexandria database"}, "values": {"magnetic_order": "none", "kind_of_order_is_decided_in_this_method": true, "net_moment_μB_per_formula_unit": 0.0}, "ground_state": {"method": "r²SCAN+rVV10", "program": "dft", "energy_above_hull_meV_per_atom": 134}, "notes_on_the_results": {"notes": ["No lower state came from starting with parallel or opposed spins."]}}